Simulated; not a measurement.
{"formula": "AgInTeSe", "space_group": "Cc", "property": "Seebeck coefficient against doping and temperature", "of": {"carriers": "electrons"}, "method": {"name": "Boltzmann equation at a constant relaxation time, on r²SCAN's bands with spin–orbit coupling and without rVV10", "program": "The DFT code and BoltzTraP2 26.3.1", "known_error": "In our tests on 18 doped crystals with gaps under 1 eV in r²SCAN, it missed 76 measured coefficients by 24 μV/K in the median, and nine in ten by under 100."}, "notes": ["BoltzTraP2 interpolated the bands from 281 k-points that symmetry leaves distinct, and misses further points near the edges by about 1 meV.", "The undoped values hang on the gap, and the coefficient above all on the assumption that electrons and holes have the same relaxation time. At 300 K they hold only for a perfect crystal, since a real one's defects can outnumber so few carriers.", "Each mass is that of one parabolic band with as many electrons and the same conductivity or Seebeck coefficient. Those are of the electrons alone, and count the undoped crystal's own among them.", "The values without an axis are for grains of all orientations side by side. In so low a symmetry the axes are the conductivity's principal ones, which are found anew at each doping and temperature.", "While one sign of carrier conducts, the coefficient depends on how the relaxation time changes with energy, and not on its length. The second set of values has scattering in proportion to the density of states, which in doped crystals missed measurements by more, nearly always falling short, and sometimes had the wrong sign.", "The highest power factor is sought among the dopings of 10¹⁷ to 10²¹ per cm³ that give the coefficient the carriers' own sign, and leave the Fermi level within 0.5 eV of the gap.", "Doping only moves the Fermi level in the static crystal's bands, which is crude at 10²¹ per cm³. Phonon drag and polarons are left out, and whether the crystal can be so doped or so heated isn't calculated.", "The remaining notes are on the crystal's structure and ground state.", "r²SCAN+rVV10 puts Cu's and Ag's filled d levels too high, so such a compound's gap is typically 0.6 to 1.1 eV too narrow, and can close.", "With spin–orbit coupling a gap in r²SCAN+rVV10 is usually too narrow, so it needn't be nearer the real one than the gap without."], "caution": "Some of these results are doubtful; see the notes after them.", "structure": {"cell": {"a": 8.888, "b": 8.899, "c": 7.527, "beta": 125.23}, "sites": [["Ag", "4a", 0, 0.1396, 0], ["In", "4a", 0.0198, 0.383, 0.4984], ["Te", "4a", 0.135, 0.1214, 0.7482], ["Se", "4a", 0.1362, 0.3796, 0.2495]], "relaxed_in": "r²SCAN+rVV10", "starting_structure": "a calculated one from the Open Quantum Materials Database"}, "values": {"net_doping_per_cm3": [1e+18, 1e+19, 1e+20, 1e+21], "seebeck_coefficient_microvolt_per_K": {"300 K": [-159, -53, null, null], "600 K": [-245, -104, null, null], "900 K": [-203, -147, null, null]}, "seebeck_coefficient_with_scattering_by_density_of_states_microvolt_per_K": {"300 K": [-105, -14, null, null], "600 K": [-179, -39, null, null], "900 K": [-178, -70, null, null]}, "seebeck_coefficient_by_axis_microvolt_per_K": {"best conducting": {"300 K": [-159, -52, null, null], "600 K": [-243, -103, null, null], "900 K": [-192, -146, null, null]}, "second": {"300 K": [-159, -54, null, null], "600 K": [-247, -105, null, null], "900 K": [-207, -149, null, null]}, "third": {"300 K": [-160, -53, null, null], "600 K": [-246, -104, null, null], "900 K": [-211, -148, null, null]}}, "conductivity_over_relaxation_time_1e18_per_ohm_m_s": {"300 K": [0.35, 2.5, null, null], "600 K": [0.31, 2.3, null, null], "900 K": [0.53, 2.2, null, null]}, "conductivity_over_relaxation_time_by_axis_1e18_per_ohm_m_s": {"best conducting": {"300 K": [0.39, 2.7, null, null], "600 K": [0.34, 2.5, null, null], "900 K": [0.59, 2.3, null, null]}, "second": {"300 K": [0.34, 2.4, null, null], "600 K": [0.3, 2.3, null, null], "900 K": [0.51, 2.1, null, null]}, "third": {"300 K": [0.34, 2.4, null, null], "600 K": [0.29, 2.2, null, null], "900 K": [0.5, 2.0, null, null]}}, "undoped_seebeck_coefficient_microvolt_per_K": {"300 K": -478, "600 K": -261, "900 K": -180}, "undoped_seebeck_coefficient_with_scattering_by_density_of_states_microvolt_per_K": {"300 K": -644, "600 K": -314, "900 K": -202}, "undoped_seebeck_coefficient_by_axis_microvolt_per_K": {"best conducting": {"300 K": -381, "600 K": -236, "900 K": -163}, "second": {"300 K": -532, "600 K": -270, "900 K": -186}, "third": {"300 K": -553, "600 K": -282, "900 K": -194}}, "undoped_conductivity_over_relaxation_time_1e18_per_ohm_m_s": {"300 K": 0.00053, "600 K": 0.066, "900 K": 0.42}, "undoped_conductivity_over_relaxation_time_by_axis_1e18_per_ohm_m_s": {"best conducting": {"300 K": 0.00063, "600 K": 0.075, "900 K": 0.46}, "second": {"300 K": 0.00048, "600 K": 0.062, "900 K": 0.4}, "third": {"300 K": 0.00048, "600 K": 0.061, "900 K": 0.39}}, "undoped_carriers_of_each_sign_per_cm3": {"300 K": 1200000000000000.0, "600 K": 1.9e+17, "900 K": 1.5e+18}, "fermi_level_above_the_conduction_band_bottom_eV": {"300 K": [0.04, 0.2, null, null], "600 K": [-0.01, 0.18, null, null], "900 K": [-0.02, 0.15, null, null]}, "conductivity_mass_in_electron_masses": {"300 K": [0.079, 0.11, null, null], "600 K": [0.094, 0.12, null, null], "900 K": [0.11, 0.13, null, null]}, "seebeck_mass_in_electron_masses": {"300 K": [0.067, 0.083, null, null], "600 K": [0.074, 0.087, null, null], "900 K": [0.084, 0.094, null, null]}, "highest_power_factor_over_relaxation_time_1e10_W_per_m_K2_s": {"300 K": 0.91, "600 K": 2.6, "900 K": 4.8}, "doping_at_that_power_factor_per_cm3": {"300 K": 1e+18, "600 K": 6e+18, "900 K": 2e+19}, "seebeck_coefficient_at_that_power_factor_microvolt_per_K": {"300 K": -134, "600 K": -129, "900 K": -117}, "gap_of_these_bands_eV": 0.38}, "ground_state": {"method": "r²SCAN+rVV10", "program": "dft", "energy_above_hull_meV_per_atom": 7, "magnetic_order": "none"}, "notes_on_the_results": {"notes": ["The undoped crystal's own electrons and holes change the coefficient by 10 μV/K or more up to 10¹⁸ per cm³ at 900 K, and the second set's often at heavier doping and lower temperature too. Those values hang on the gap, and on giving electrons and holes the same relaxation time. r²SCAN usually makes a gap too narrow. HSE06 gives these bands a gap of 0.81 eV.", "The bands have a gap of 0.38 eV, against a gap of 0.48 eV without spin–orbit coupling.", "Within 0.3 eV of their bottom, the conduction bands have minima at Γ (one valley).", "A null Seebeck coefficient at one doping is where the Fermi level would lie over 0.5 eV beyond the gap, which wasn't calculated."]}, "run_times": {"this_property": ["r²SCAN single point, 2 runs (8 atoms): 12 s (36 k-points) and 30 s (180 k-points) on 4 vCPUs (AMD EPYC).", "r²SCAN single point with band energies (8 atoms, 100 k-points, bands at 146 k-points): 18 s on 16 vCPUs (AMD EPYC).", "r²SCAN single point with band energies (8 atoms, 100 k-points, bands at 5 k-points): 19 s on 4 vCPUs (AMD EPYC).", "r²SCAN+SOC single point with band energies, 4 runs (8 atoms, 75 k-points): from 21 s (bands at 25 k-points) to 58 s (bands at 121 k-points) on 16 vCPUs (AMD EPYC), summing to 2.6 min.", "BoltzTraP2, band interpolation and Boltzmann transport (8 atoms, 12 bands, 281 irreducible k-points): 27 s on 4 vCPUs (AMD EPYC).", "BoltzTraP2, band interpolation and search for valleys (8 atoms, 12 bands, 281 irreducible k-points): 19 s on 4 vCPUs (AMD EPYC).", "Together these used 54 vCPU-minutes."]}}